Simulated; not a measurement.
{"formula": "Li2In2SiS6", "space_group": "Cc", "property": "spin–orbit splittings at the band edges", "method": {"name": "r²SCAN with spin–orbit coupling", "program": "dft", "known_error": "In our tests on 11 semiconductors with no atom heavier than tellurium, r²SCAN's split-off energies were typically 5% under the measured ones (in Carrier and Wei, arXiv:cond-mat/0403409), while its gaps are usually too narrow, and its spin splittings have had only one test against measurement (Sakano et al., arXiv:1205.3005)."}, "notes": ["The bands, and so the gap, were made self-consistent with spin–orbit coupling, with no atom moved.", "The remaining notes are on the crystal's structure and ground state.", "The gap in r²SCAN is typically 20 to 30% too narrow, by our tests."], "structure": {"cell": {"a": 12.17, "b": 7.077, "c": 12.15, "beta": 110.04}, "sites": [["Li", "4a", 0, 0.101, 0], ["Li", "4a", 0.2082, 0.2937, 0.6599], ["In", "4a", 0.0218, 0.4022, 0.3093], ["In", "4a", 0.344, 0.0694, 0.0046], ["Si", "4a", 0.2741, 0.2322, 0.2483], ["S", "4a", 0.0159, 0.2545, 0.4916], ["S", "4a", 0.2007, 0.2563, 0.0638], ["S", "4a", 0.2065, 0.0142, 0.7998], ["S", "4a", 0.2259, 0.4768, 0.3226], ["S", "4a", 0.3953, 0.2293, 0.6189], ["S", "4a", 0.4587, 0.2428, 0.3046]], "relaxed_in": "r²SCAN", "starting_structure": "a measured one from the Crystallography Open Database"}, "values": {"r²SCAN_gap_without_the_coupling_eV": 2.65, "r²SCAN_gap_with_the_coupling_eV": 2.65, "valence_top_at": "Γ", "conduction_bottom_at": "Γ", "valence_spin_splitting_meV": 0, "valence_spin_splitting_coefficient_α_eV_Å": "under 0.05", "conduction_spin_splitting_meV": 0, "conduction_spin_splitting_coefficient_α_eV_Å": "under 0.05"}, "measured": ["Measured: band gap 3.61 eV.", "Measured: band gap 3.61 eV (powder)."], "ground_state": {"method": "r²SCAN", "program": "dft", "energy_above_hull_meV_per_atom": 0, "magnetic_order": "none"}, "notes_on_the_results": {"notes": ["Without the coupling, neither edge is a threefold level that lies clear of the other bands, so no split-off energy is given.", "Spins at the valence edge: the band's two branches lie within 1 meV of each other. Near Γ they have no splitting that is linear in k, or one with a coefficient under 0.05 eV Å. The fit gives about 0.017, which is too small to be resolved here.", "Spins at the conduction edge: the band's two branches lie within 1 meV of each other. Near Γ they have no splitting that is linear in k, or one with a coefficient under 0.05 eV Å. The fit gives about 0.008, which is too small to be resolved here."]}, "run_times": {"this_property": ["r²SCAN+SOC single point with band energies (22 atoms, 24 k-points, with a search for the band edges over many further k-points): 1.8 min on 16 vCPUs (AMD EPYC)."]}}